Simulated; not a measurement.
{"formula": "C11H21N3", "space_group": "Cc", "property": "spin–orbit splittings at the band edges", "method": {"name": "r²SCAN with spin–orbit coupling", "program": "dft", "known_error": "In our tests on 11 semiconductors with no atom heavier than tellurium, r²SCAN's split-off energies were typically 5% under the measured ones (in Carrier and Wei, arXiv:cond-mat/0403409), while its gaps are usually too narrow, and its spin splittings have had only one test against measurement (Sakano et al., arXiv:1205.3005)."}, "notes": ["The bands, and so the gap, were made self-consistent with spin–orbit coupling, with no atom moved.", "The remaining notes are on the crystal's structure and ground state.", "In a crystal of molecules, the gap in r²SCAN+rVV10 was typically 35 to 45% narrower than by G₀W₀ in our tests."], "structure": {"cell": {"a": 7.376, "b": 16.506, "c": 8.994, "beta": 92.91}, "sites": [["C", "4a", 0, -0.0004, 0], ["C", "4a", 0.0605, 0.4867, 0.6511], ["C", "4a", 0.1097, 0.3438, 0.8987], ["C", "4a", 0.1075, 0.2249, 0.5244], ["C", "4a", 0.1541, 0.1368, 0.2126], ["C", "4a", 0.1891, 0.0367, 1.004], ["C", "4a", 0.2073, 0.0982, 0.8791], ["C", "4a", 0.2058, 0.3167, 0.3169], ["C", "4a", 0.248, 0.2409, 0.4091], ["C", "4a", 0.4272, 0.073, 0.2021], ["C", "4a", 0.4471, 0.1316, 0.3066], ["H", "4a", 0.0204, 0.4512, 0.1765], ["H", "4a", 0.0765, 0.4838, 0.5308], ["H", "4a", 0.0906, 0.3494, 1.018], ["H", "4a", 0.0952, 0.2786, 0.5942], ["H", "4a", 0.0753, 0.3125, 0.2547], ["H", "4a", 0.1064, 0.146, 0.8891], ["H", "4a", 0.1465, 0.2806, 0.8786], ["H", "4a", 0.1494, 0.1739, 0.5952], ["H", "4a", 0.1932, 0.4751, 0.7057], ["H", "4a", 0.1853, 0.0685, 0.7715], ["H", "4a", 0.225, 0.3812, 0.8711], ["H", "4a", 0.202, 0.3689, 0.3913], ["H", "4a", 0.2863, 0.0122, 0.4888], ["H", "4a", 0.3105, 0.3274, 0.2374], ["H", "4a", 0.3425, 0.1254, 0.885], ["H", "4a", 0.3767, 0.2523, 0.4708], ["H", "4a", 0.3981, 0.4532, 0.5067], ["H", "4a", 0.4476, 0.2969, 0.7407], ["H", "4a", 0.4736, 0.2889, 0.9735], ["H", "4a", 0.4841, 0.4576, 0.0923], ["H", "4a", 0.4786, 0.4659, 0.8959], ["N", "4a", 0.2454, 0.0738, 0.1474], ["N", "4a", 0.2784, 0.1701, 0.3159], ["N", "4a", 0.4864, 0.3438, 0.677]], "relaxed_in": "r²SCAN+rVV10", "starting_structure": "a measured one from the Crystallography Open Database"}, "values": {"r²SCAN_gap_without_the_coupling_eV": 3.72, "r²SCAN_gap_with_the_coupling_eV": 3.72, "valence_top_at": "Γ", "conduction_bottom_at": "Γ", "valence_spin_splitting_meV": 0, "valence_spin_splitting_coefficient_α_eV_Å": "under 0.05", "conduction_spin_splitting_meV": 0, "conduction_spin_splitting_coefficient_α_eV_Å": "under 0.05"}, "ground_state": {"method": "r²SCAN+rVV10", "program": "dft", "energy_above_hull_meV_per_atom": 101, "magnetic_order": "none"}, "notes_on_the_results": {"notes": ["Without the coupling, neither edge is a threefold level that lies clear of the other bands, so no split-off energy is given.", "Spins at the valence edge: the band's two branches lie within 1 meV of each other. Near Γ they have no splitting that is linear in k, or one with a coefficient under 0.05 eV Å.", "Spins at the conduction edge: the band's two branches lie within 1 meV of each other. Near Γ they have no splitting that is linear in k, or one with a coefficient under 0.05 eV Å.", "The remaining notes are on the crystal's structure and ground state.", "Its volume ends 7% smaller than in the measured structure from which it began. The calculation leaves out thermal and zero-point expansion."]}, "run_times": {"this_property": ["r²SCAN single point, 2 runs (70 atoms): 12 s (3×3×3 k-mesh) and 21 s (80 k-points) on 16 vCPUs (AMD EPYC).", "r²SCAN single point with band energies, 2 runs (70 atoms, 3×3×3 k-mesh): 15 s (bands at 5 k-points) and 28 s (bands at 64 k-points) on 16 vCPUs (AMD EPYC).", "r²SCAN+SOC single point with band energies (70 atoms, 3×3×3 k-mesh, with a search for the band edges over many further k-points): 98 s on 16 vCPUs (AMD EPYC).", "Together these used 46 vCPU-minutes."]}}